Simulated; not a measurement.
{"formula": "Al2CS", "space_group": "P-4m2", "property": "refractive index and optical absorption", "method": {"name": "r²SCAN by independent particles, moved to HSE06's gap, without excitons, local fields, phonons or spin–orbit coupling", "program": "dft", "known_error": "In our tests on 54 crystals with direct gaps over 1.2 eV, it missed the refractive index measured below the gap by 3% on average, while Abbe numbers were about a quarter too high, and absorption near the edge was often only half the measured."}, "notes": ["The onsets share the error of HSE06's gap. In our tests on 150 semiconductors to which it gave 1 to 4 eV, HSE06 missed the measured gap by 0.3 eV on average, and was up to about 1 eV too narrow in ionic ones."], "caution": "The crystal's structure or ground state is in some doubt; see the notes after the results.", "structure": {"cell": {"a": 3.443, "c": 5.131}, "sites": [["Al", "2g", 0, 0.5, 0.1885], ["C", "1a", 0, 0, 0], ["S", "1c", 0.5, 0.5, 0.5]], "relaxed_in": "r²SCAN", "starting_structure": "a calculated one from the Open Quantum Materials Database"}, "values": {"refractive_index_at_long_wavelengths": 2.45, "electronic_permittivity": 6.01, "refractive_index_at_589_nm": 2.57, "refractive_index_at_589_nm_by_polarisation": {"across c": 2.56, "along c": 2.6}, "birefringence_at_long_wavelengths": 0.051, "birefringence_at_589_nm": 0.044, "abbe_number": null, "onset_of_direct_absorption_at_1_per_μm_eV": 2.81, "onset_above_band_gap_eV": 1.63, "onset_of_direct_absorption_at_10_per_μm_eV": 4.26, "direct_absorption_at_589_nm_per_μm": 0, "efficiency_of_an_ideal_solar_cell_0.5_μm_thick_by_direct_absorption_percent": 2.6}, "ground_state": {"method": "r²SCAN", "program": "dft", "energy_above_hull_meV_per_atom": 48, "magnetic_order": "none"}, "notes_on_the_results": {"notes": ["Every transition is moved up by 0.50 eV, which makes the least direct gap 2.26 eV, as in HSE06. The band gap in HSE06 is 1.18 eV, and without phonons nothing is absorbed between the two.", "The transition across r²SCAN's least direct gap, at M, is forbidden or nearly so: its Kane energy 2|p|²/m is under 0.01 eV. The first transition at that point whose mean Kane energy is 1 eV or more lies 1.56 eV higher.", "Direct absorption that is under 1 per μm, but can still matter in a thick piece, begins at the least direct gap of 2.26 eV.", "Some polarisation reaches 1 per μm at 2.81 eV, and at 3.06 eV all of them do, a spread of 0.25 eV. By axis, it is first reached at 2.81 eV across c and 3.06 eV along c.", "Up to 9 eV, the mean ε₂, smoothed, has peaks of 12 at 6.2 eV and 9.5 at 8.4 eV.", "The mean index rises by 0.1083 from 656 to 486 nm, for an Abbe number of 14.5, which doesn't count, since the crystal absorbs at or near those wavelengths.", "Sunlight (AM1.5G) offers 40.8 mA/cm² above the band gap of 1.18 eV, of which a film 500 nm thick on a mirror, with no reflection at its front, absorbs 3.5 by direct transitions. With only the radiative loss of a perfect absorber with that gap, a film's efficiency would be 2.6%. With so indirect a gap a real film also absorbs with a phonon's help, as silicon does, and could be far more efficient.", "The remaining notes are on the crystal's structure and ground state.", "The crystal lies 48 meV per atom above another structure of this formula, one from OQMD in space group I-42d.", "At its size, the gap in r²SCAN is typically 20 to 40% too narrow, by our tests, and can be under half the real one."]}, "run_times": {"this_property": ["HSE06 single point with band energies (4 atoms, 256 k-points, bands at 1 k-point): 7 s on 16 vCPUs (AMD EPYC).", "r²SCAN single point with independent-particle optics, 2 runs (4 atoms, 490 k-points): 4 s (1 k-point for the optics, 7 empty bands) and 14 s (14 empty bands) on 4 vCPUs (AMD EPYC).", "Together these used 3.1 vCPU-minutes."]}}